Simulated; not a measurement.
{"formula": "Cu2CoSn3S8", "space_group": "R-3m", "property": "magnetic ground state among collinear orders", "method": {"name": "r²SCAN", "program": "dft", "known_error": "On metals of V to Ni other than oxides and halides in our tests, it told rightly whether a magnet has a net moment or is an antiferromagnet in 82 of 96, made strong magnets' net moments 14% too large on average, and gave moments to 13 of 22 that have no magnetic order. Its competing phases and elements may have used one too. Put on one zero, their energies agreed within 0.13 meV per atom in nine of ten, but about one magnetic run in fifty ended in another state."}, "notes": ["The moments are spins alone, and a site's is that within a sphere whose radius is about 0.4 of its atom's shortest bond.", "The values with spin–orbit coupling rest on a further run, with no atom moved and the spins started along c. All the others leave it out.", "The polarisation is averaged over about 0.1 eV.", "Without a U, r²SCAN can turn an insulating sulfide or selenide with moments into a metal, as r²SCAN did GaV₄S₈ in our tests, though most such metals had no gap in HSE06 either.", "r²SCAN can give a metal moments that are too large, or that the real one lacks, and can choose the wrong order."], "caution": "Some of these results are doubtful; see the notes after them.", "structure": {"cell": {"a": 7.297, "c": 17.676}, "sites": [["Cu", "6c", 0, 0, 0.3844], ["Co", "3a", 0, 0, 0], ["Sn", "9d", 0.5, 0, 0.5], ["S", "6c", 0, 0, 0.2519], ["S", "18h", 0.1548, 0.8452, 0.0791]], "relaxed_in": "r²SCAN", "starting_structure": "a calculated one from the Materials Project"}, "values": {"magnetic_order": "ferromagnetic", "kind_of_order_is_decided_in_this_method": true, "net_moment_μB_per_formula_unit": 1.0, "magnetisation_T": 0.043, "site_moments_μB": {"Cu": -0.03, "Co": 1.2}, "spin_polarisation_at_fermi_level_percent": 100, "whole_band_gap_of_the_insulating_spin_eV": 0.88, "with_spin_orbit": {"sizes_of_spin_moments_μB": {"Co": 1.2}, "net_spin_moment_μB_per_formula_unit": 1.0}, "without_it_on_the_same_k_points": {"sizes_of_spin_moments_μB": {"Co": 1.2}, "net_spin_moment_μB_per_formula_unit": 1.0}, "list_of_orders": [{"order": "parallel spins", "energy_meV_per_magnetic_atom": 0}, {"order": "spins opposed in all of the Co–Co pairs at 7.24 Å", "energy_meV_per_magnetic_atom": 10.0}, {"order": "spins opposed in 1/6 of the Co–Co pairs at 7.24 Å", "energy_meV_per_magnetic_atom": 21}, {"order": "spins opposed in 1/3 of the Co–Co pairs at 7.24 Å", "energy_meV_per_magnetic_atom": 35}]}, "ground_state": {"method": "r²SCAN", "program": "dft", "energy_above_hull_meV_per_atom": 2}, "notes_on_the_results": {"notes": ["By their coarse meshes of k-points, the list's energies can be several meV off.", "This is the lowest state found from 11 collinear starts. The list's distances and energies, per Co, are from rougher runs with fewer k-points, on the structure relaxed from parallel spins. With the full k-points, and relaxed only where that promised a gain, the best other state lies 8.5 meV per Co higher. The list leaves out further states, from +69 up.", "The Co ions lie on a symmetry axis and, by a rough count from the net moment, may have their d level partly filled. Uniform strains that split it led to no clearly lower state, but no run started from a Jahn–Teller distortion that alternates from ion to ion. So r²SCAN could have missed a gap that needs such a distortion, or an order of the orbitals or charges.", "It is a half-metal, with its gap in the minority spin."]}}